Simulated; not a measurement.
{"formula": "EuCO3", "space_group": "Pnma", "property": "band gap", "method": {"name": "HSE06, without phonons or spin–orbit coupling", "program": "our DFT code", "known_error": "In our tests on three rock-salt chalcogenides of divalent europium, HSE06's gap was 1 to 1.5 eV narrower than the measured one, and we have no test on its other compounds."}, "notes": ["With divalent europium this gap depends on the code: VASP's is usually about 0.3 eV narrower than our DFT code's.", "HSE06 with spin–orbit coupling isn't set up here for magnets.", "The remaining notes are on the crystal's structure and ground state.", "r²SCAN can make the volume of a compound of divalent Eu 5% too small.", "Going by its formulas, the lowest mixture of competing phases holds more trivalent Eu than the crystal does. r²SCAN binds that ion too weakly, and so puts the crystal too low against that mixture, by up to about 120 meV per atom.", "r²SCAN puts europium's filled 4f states too high, so the real gap may be much wider than r²SCAN's.", "r²SCAN can choose the wrong magnetic order, or give one to a crystal that really has none."], "caution": "The crystal's structure or ground state is in some doubt; see the notes after the results.", "structure": {"cell": {"a": 5.95, "b": 5.102, "c": 8.443}, "sites": [["Eu", "4c", 0.2448, 0.25, 0.0842], ["C", "4c", 0.0863, 0.25, 0.7426], ["O", "4c", 0.0955, 0.25, 0.5903], ["O", "8d", 0.0872, 0.0314, 0.8192]], "relaxed_in": "r²SCAN", "starting_structure": "a calculated one from the Materials Project"}, "values": {"band_gap_eV": 2.58, "gap_type": "direct", "valence_top_at": "Γ", "conduction_bottom_at": "Γ", "least_direct_gap_eV": 2.58, "band_gap_with_spin_orbit_eV": null}, "ground_state": {"method": "r²SCAN", "program": "our DFT code", "energy_above_hull_meV_per_atom": 0, "band_gap_eV": 0.44, "magnetic_order": "ferromagnetic"}, "notes_on_the_results": {"notes": ["Both edges belong to the majority spin.", "The remaining notes are on the crystal's structure and ground state.", "Learned potentials relaxed some other structures of this formula and put them higher, and DFT didn't calculate them, so one may still be lower."]}, "run_times": {"this_property": ["Our DFT code, HSE06 single point with band energies (20 atoms, 36 k-points, bands at 6 k-points, spin-polarised): 54 s on 16 vCPUs (AMD EPYC)."]}}